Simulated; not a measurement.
{"formula": "Fe2NbSn", "space_group": "Fm-3m", "property": "orbital make-up of the electronic states", "method": {"name": "r²SCAN, with Löwdin's projections of the states", "program": "our DFT code", "known_error": "In our tests on 61 crystals, our DFT code and VASP agreed within 0.05 eV on a centre and 1 point on a share nine times in ten, but another choice of orbitals often changes a share by 10 to 60% of itself, and typically moves a centre by 0.1 eV, or by 0.3 for an early metal's d and 0.7 for a metal's p."}, "notes": ["Our DFT code projects the states on free atoms' orbitals, made orthogonal by Löwdin's method, and our own script averages over energy, so counts and shares are approximate.", "A shell's centre is the mean energy of the middle 80% of its filled states, over all its element's atoms, and its marks are the means around their 10% and 90% points. Its count includes its share of the bonds, so a formally empty shell has one too.", "Energies are from the Fermi level, and states are counted down to −12 eV, or −17 for Nb 4d, Sn 5s and Sn 5p. A shell may have gaps between its marks, so its centre is a mean and needn't be a level. Weight in a distant band can pull a mark far out, and the centre too.", "Densities of states are of both spins, and are converged to about 5%, except beside narrow peaks and in dips. Those at the Fermi level are averaged over about 0.1 eV, so beside a steep edge they take in its tail.", "The rest of the states lies in shells that aren't named, such as most elements' outer s, or in no orbital, as between the atoms. Most metals' empty p shells aren't projected on, so their neighbours' counts and shares take in part of that weight.", "These states are calculated without spin–orbit coupling, which would split Sn 5p.", "The remaining notes are on the crystal's structure and ground state.", "r²SCAN puts the magnetic metals Cr, Fe and Co too low in energy beside many of their compounds, so one that has been made can seem unstable, most of all where that element is among its competing phases.", "r²SCAN can give a metal moments that are too large, or that the real one lacks, and can choose the wrong order."], "caution": "The crystal's structure or ground state is in some doubt; see the notes after the results.", "structure": {"cell": {"a": 6.205}, "sites": [["Fe", "8c", 0.25, 0.25, 0.25], ["Nb", "4a", 0, 0, 0], ["Sn", "4b", 0.5, 0.5, 0.5]], "relaxed_in": "r²SCAN", "starting_structure": "a calculated one from the Alexandria database"}, "values": {"filled_shells": {"Fe 3d": {"electrons_per_atom": 6.9, "centre_eV": -2.32, "lower_mark_eV": -4.1, "upper_mark_eV": -0.8}, "Nb 4d": {"electrons_per_atom": 4.4, "centre_eV": -2.83, "lower_mark_eV": -5.8, "upper_mark_eV": -1.1}, "Sn 5s": {"electrons_per_atom": 1.3, "centre_eV": -9.19, "lower_mark_eV": -10.2, "upper_mark_eV": -5.9}, "Sn 5p": {"electrons_per_atom": 3.1, "centre_eV": -4.27, "lower_mark_eV": -6.1, "upper_mark_eV": -1.8}}, "states_at_the_fermi_level_per_eV_per_atom": 0.4, "mean_states_per_eV_per_atom_in_ranges_from_the_fermi_level": {"−1.5 to 0 eV": 0.86, "−0.3 to 0 eV": 0.49, "0 to 0.3 eV": 0.49, "0 to 1.5 eV": 0.63}, "shares_at_the_fermi_level_percent": {"Fe 3d": 66, "Nb 4d": 17, "Sn 5p": 7, "Sn 5s": 1, "the rest": 8}, "states_at_the_fermi_level_per_eV_per_atom_of_its_element": {"Fe 3d": 0.54, "Nb 4d": 0.27, "Sn 5s": 0.01, "Sn 5p": 0.12}}, "ground_state": {"method": "r²SCAN", "program": "our DFT code", "energy_above_hull_meV_per_atom": 66, "magnetic_order": "antiferromagnetic"}, "notes_on_the_results": {"notes": ["Within 1.5 eV of the Fermi level the density of states, per eV and atom and averaged over about 0.1 eV, is highest (1.61) at the lower end of that range. Within 1.5 eV of the Fermi level it is lowest (0.39) at −0.45 eV.", "The remaining notes are on the crystal's structure and ground state.", "In its magnetic order, a distortion strains the crystal by up to 1.7%, which is averaged out in the structure that is given."]}, "run_times": {"this_property": ["Our DFT code, r²SCAN single point with density of states (8 atoms, 384 k-points, 2,475-point k-mesh for the density of states, spin-polarised): 37 s on 16 vCPUs (AMD EPYC)."]}}